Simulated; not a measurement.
{"formula": "Mg3Ti3In2", "space_group": "Pm", "property": "electric field gradients and quadrupole couplings", "method": {"name": "r²SCAN", "program": "dft", "known_error": "In our tests on 74 crystals, none a known magnet or with a U, 83 quadrupole couplings lay typically 10% from the measured ones, but small ones can be far off, and in four salts with nearly degenerate d orbitals Fe's Mössbauer splittings were mostly 1.6 to 3 times too large."}, "notes": ["The gradients are for atoms at rest. Vzz is the tensor's principal value of largest size. A coupling is the size of eQVzz/h, for the isotope's tabulated quadrupole moment Q (Stone, IAEA, INDC(NDS)-0833, 2021). A site's number counts its element's sites in the structure's order.", "Spin–orbit coupling is left out, which can move the gradients at and beside In. In our tests it moved some heavy elements' by next to nothing, and Bi's in Bi₂Se₃ by over half.", "The gradients are those of the magnetic state, whose order, uneven filling of the orbitals or slight distortion can give a site a gradient or an asymmetry that the structure's symmetry forbids. Where it makes a site's atoms differ, the largest is given. An NQR line leaves out the hyperfine field of that order, which would split it.", "The remaining notes are on the crystal's structure and ground state.", "r²SCAN can give a metal moments that are too large, or that the real one lacks, and can choose the wrong order."], "caution": "Some of these results are doubtful; see the notes after them.", "structure": {"cell": {"a": 6.058, "b": 4.899, "c": 6.09, "beta": 119.1}, "sites": [["Mg", "1a", 0, 0, 0], ["Mg", "1a", -0.0017, 0, 0.4883], ["Mg", "1b", 0.3287, 0.5, 0.6668], ["Ti", "1a", 0.4886, 0, 0.4753], ["Ti", "1b", 0.349, 0.5, 0.1881], ["Ti", "1b", 0.8231, 0.5, 0.1667], ["In", "1a", 0.4985, 0, 0.9958], ["In", "1b", 0.8291, 0.5, 0.6724]], "relaxed_in": "r²SCAN", "starting_structure": "a calculated one from the Open Quantum Materials Database"}, "values": {"sites": {"Mg1": {"Vzz_1e21_V_per_m2": 1.02, "asymmetry": 0.03, "isotope": "25Mg", "quadrupole_coupling_size_MHz": 4.91, "highest_NQR_line_MHz": 1.47}, "Mg2": {"Vzz_1e21_V_per_m2": 0.83, "asymmetry": 0.9, "isotope": "25Mg", "quadrupole_coupling_size_MHz": 4.0, "highest_NQR_line_MHz": 1.07}, "Mg3": {"Vzz_1e21_V_per_m2": -1.1, "asymmetry": 0.01, "isotope": "25Mg", "quadrupole_coupling_size_MHz": 5.29, "highest_NQR_line_MHz": 1.59}, "Ti1": {"Vzz_1e21_V_per_m2": -0.41, "asymmetry": 0.9, "isotope": "49Ti", "quadrupole_coupling_size_MHz": 2.42, "highest_NQR_line_MHz": 0.474}, "Ti2": {"Vzz_1e21_V_per_m2": -1.11, "asymmetry": 0.7, "isotope": "49Ti", "quadrupole_coupling_size_MHz": 6.62, "highest_NQR_line_MHz": 1.34}, "Ti3": {"Vzz_1e21_V_per_m2": -2.74, "asymmetry": 0.19, "isotope": "49Ti", "quadrupole_coupling_size_MHz": 16.4, "highest_NQR_line_MHz": 3.49}, "In1": {"Vzz_1e21_V_per_m2": 9.41, "asymmetry": 0.26, "Vzz_axis": "at 78° to its shortest bond (to Ti)", "isotope": "115In", "quadrupole_coupling_size_MHz": 176, "highest_NQR_line_MHz": 29.1}, "In2": {"Vzz_1e21_V_per_m2": -8.12, "asymmetry": 0.15, "Vzz_axis": "at 25° to its shortest bond (to Ti)", "isotope": "115In", "quadrupole_coupling_size_MHz": 152, "highest_NQR_line_MHz": 25.2}}}, "ground_state": {"method": "r²SCAN", "program": "dft", "energy_above_hull_meV_per_atom": 51, "magnetic_order": "antiferromagnetic", "kind_of_order_is_decided_in_this_method": false}, "notes_on_the_results": {"notes": ["By Löwdin's projections, In1's p orbital along the axis of Vzz holds 1.07 electrons, and the two across it 1.13 each on average; In2's p orbital along the axis of Vzz holds 1.14 electrons, and the two across it 1.11 each on average. These counts move charge from anions to cations, so they compare only between sites with like neighbours, and to about 0.03 electron. In our tests an imbalance of under 0.2 electron followed the gradient poorly.", "At Mg1, Mg2, Mg3, Ti1, Ti2 and Ti3, a coarser mesh of k-points may change the gradient by up to a quarter, or by 0.04 × 10²¹ V/m² where it is small.", "Where the asymmetry is near 1, Vzz's sign and axis say little.", "The remaining notes are on the crystal's structure and ground state.", "The magnetic order is undecided, since the lowest states are too close to rank with confidence."]}, "run_times": {"this_property": ["r²SCAN single point with electric field gradients, 2 runs (16 atoms, spin-polarised): 2.9 min (280 k-points) and 7.2 min (594 k-points) on 16 vCPUs (Intel Xeon).", "r²SCAN single point (16 atoms, 288 k-points, spin-polarised): 4.7 min on 16 vCPUs (Intel Xeon).", "Together these used 3.9 vCPU-hours."]}}